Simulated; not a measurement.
{"formula": "Gd2Co2Br", "space_group": "P-6m2", "property": "Mössbauer parameters", "of": {"nucleus": "155Gd"}, "method": {"name": "r²SCAN", "program": "dft", "known_error": "In our tests its isomer shifts missed 17 measured ones by 0.02 mm/s on average, of a range of 0.7."}, "notes": ["The parameters are for atoms at rest. Velocities are for the γ ray of 86.5 keV. The coupling is eQVzz, for the ground level's tabulated quadrupole moment Q of +1270 mb (Stone, IAEA, INDC(NDS)-0833, 2021).", "The isomer shift is against a source in SmPd₃, from the density at the nucleus by a straight line that is fitted to the measured shifts of 17 sites. Thirteen of those sites are in closely related silicides, and none is in an oxide. In our tests on three metals, Vzz was 0.4 to 1.6 times the measured one.", "Spin–orbit coupling is left out, which can move the gradients at and beside Gd. In our tests it moved some heavy elements' by next to nothing, and Bi's in Bi₂Se₃ by over half.", "The gradients are those of the magnetic state, whose order, uneven filling of the orbitals or slight distortion can give a site a gradient or an asymmetry that the structure's symmetry forbids.", "The remaining notes are on the crystal's structure and ground state.", "r²SCAN can give a metal moments that are too large, or that the real one lacks, and can choose the wrong order."], "values": {"sites": {"Gd": {"isomer_shift_mm_per_s": 0.23, "quadrupole_coupling_mm_per_s": 0.75, "Vzz_1e21_V_per_m2": 1.71, "asymmetry": 0, "Vzz_axis": "along c"}}}, "structure": {"cell": {"a": 3.953, "c": 8.266}, "sites": [["Gd", "2g", 0, 0, 0.2195], ["Co", "1c", "1/3", "2/3", 0], ["Co", "1e", "2/3", "1/3", 0], ["Br", "1d", "1/3", "2/3", 0.5]], "relaxed_in": "r²SCAN", "starting_structure": "a calculated one, made by putting other elements into a structure from the Materials Project or the Crystallography Open Database and relaxing it with the learned potential PET-OMat"}, "ground_state": {"method": "r²SCAN", "program": "dft", "energy_above_hull_meV_per_atom": 0, "magnetic_order": "ferrimagnetic"}, "notes_on_the_results": {"notes": ["No hyperfine field is given, since in our tests at Eu and Gd its contact part was 3 to 8 times the whole measured field."]}, "run_times": {"this_property": ["r²SCAN single point with electric field gradients (5 atoms, 4,410 k-points, spin-polarised): 52 s on 16 vCPUs (AMD EPYC).", "r²SCAN single point with electric field gradients (5 atoms, 2,048 k-points, spin-polarised): 2.1 min on 4 vCPUs (AMD EPYC).", "Together these used 22 vCPU-minutes."]}}